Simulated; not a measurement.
{"formula": "LaZnAsO", "space_group": "P4/nmm", "property": "point defect", "of": {"defect": "La vacancy"}, "method": {"name": "HSE06 supercell at one k-point, with the atoms held where r²SCAN left them after a search in PBEsol, and corrected for its size", "program": "VASP 6.6.1, with our DFT code for the band gap and the permittivities, and pydefect 0.10.1 for the correction", "known_error": "This sort of defect wasn't checked systematically, but donors' levels deeper than 0.1 eV were 0.3 eV from measured ones on average, and anion vacancies' 0.5 eV."}, "notes": ["Charges from +1 to −3 were calculated, in a supercell of 64 atoms whose images lie 11.6 Å apart. There, at one mean-value k-point, away from Γ, VASP relaxed 19 defect structures with PBEsol, and then, with r²SCAN, the best at each charge that the defect held. A relaxation stops, often at its first step in the second functional, once it is predicted to gain under 4 meV more in the first or 8 meV in the second, and that gain is counted. One that runs out of steps may have up to 50 meV left. The size correction (after Kumagai and Oba) uses a static permittivity of 20 to 26 by axis.", "A shallow level's depth isn't the hybrid's own, since the model takes its mass and permittivity from the study in r²SCAN."], "caution": "Some of these results are doubtful; see the notes after them.", "structure": {"origin_choice": 2, "cell": {"a": 4.09, "c": 9.109}, "sites": [["La", "2c", 0.25, 0.25, 0.3662], ["Zn", "2a", 0.75, 0.25, 0], ["As", "2c", 0.25, 0.25, 0.8314], ["O", "2b", 0.75, 0.25, 0.5]], "relaxed_in": "r²SCAN", "starting_structure": "a calculated one from the Materials Project"}, "values": {"host_band_gap_eV": 1.31, "stable_charges": [0, -1, -2, -3], "transition_levels": [{"charges": "0/-1", "above_valence_band_eV": 0.01, "below_conduction_band_eV": 1.29, "kind": "shallow acceptor"}, {"charges": "-1/-2", "above_valence_band_eV": 0.06, "below_conduction_band_eV": 1.25, "kind": "shallow acceptor"}, {"charges": "-2/-3", "above_valence_band_eV": 0.14, "below_conduction_band_eV": 1.17, "kind": "shallow acceptor"}]}, "ground_state": {"method": "r²SCAN", "program": "our DFT code", "energy_above_hull_meV_per_atom": 0, "magnetic_order": "none"}, "notes_on_the_results": {"notes": ["VASP then ran HSE06 on two of the defect's structures and on the perfect cell, with the atoms held. Those are the states that were stable in r²SCAN or might become so, and the hybrid hasn't tested any other charge. The valence-band top is the perfect cell's highest level, moved by r²SCAN's step from its k-point to the true top, and the gap of 1.3 eV is HSE06's by our DFT code.", "As the Fermi level rises through the gap, the defect's charge goes from 0 to −1, then −2, then −3. (0/−1) is shallow: no deeper state of its hole was found, and a hydrogen-like model with a calculated band mass of 0.64 free-electron masses binds it by roughly 0.015 eV. (−1/−2) is shallow: no deeper state of its hole was found, and a hydrogen-like model with a calculated band mass of 0.64 free-electron masses binds it by roughly 0.06 eV. (−2/−3) is shallow: no deeper state of its hole was found, and a hydrogen-like model with a calculated band mass of 0.64 free-electron masses binds it by roughly 0.14 eV. No positive state was found to be stable in the gap.", "Counting from the valence-band top, the study from r²SCAN's energies, in the same gap, has (0/−1) shallow, about 0.015 eV from the valence-band top by a hydrogen-like model; (−1/−2) shallow, about 0.06 eV from the valence-band top by a hydrogen-like model; (−2/−3) shallow, about 0.14 eV from the valence-band top by a hydrogen-like model.", "At a charge of −3, its 4 nearest O (at first 2.38 Å away) move about 0.25 Å outwards.", "In HSE06 some of the charge is in a band at a charge of −2, so that state is left out.", "At a charge of 0 at least one starting structure didn't settle, or rearranged the whole cell, and is left out. At a charge of −1 or above, the vacancy's holes can bond the anions around it in many ways. So further starting structures brought those anions together, or moved one towards the empty site. The most promising new structures, if any, were also relaxed in r²SCAN, and count where it finds them clearly lower. A still lower one isn't ruled out.", "These further numbers aren't settled. A state at a charge of −2 isn't counted, since some of the charge is in a band. If it is counted, then by HSE06's own states, at −2 and −3, (−2/−3) lies 0.29 eV above the valence-band top. The energy of so spread a hole depends on the cell. At its one k-point, the perfect crystal's highest filled level lies 0.09 eV below the valence-band top, and the hole gains up to 0.11 eV by exchange with itself.", "The remaining notes are on the crystal's structure and ground state.", "At its size, the gap in r²SCAN is typically 20 to 40% too narrow, by our tests, and can be under half the real one."]}, "run_times": {"this_property": ["Our DFT code, r²SCAN single point (8 atoms, 64 k-points): 7 s on 4 vCPUs (AMD EPYC).", "Our DFT code, HSE06 single point with band energies (8 atoms, 147 k-points, bands at 3 k-points): 74 s on 16 vCPUs (AMD EPYC).", "Our DFT code, r²SCAN single point with band energies (8 atoms, 128 k-points, bands at 4 k-points): 8 s on 4 vCPUs (AMD EPYC).", "Our DFT code, r²SCAN DFPT Γ-point phonons, permittivity and Born charges with their ground state (8 atoms, 144 k-points, 1,152-point k-mesh for the density and further k-points of its own for the field's response): 57 s on 16 vCPUs (AMD EPYC).", "pydefect, finite-size charge corrections, 21 runs: 2 to 3 s each on 4 vCPUs (AMD EPYC), summing to 46 s.", "Its runs, timed or not, include those on the perfect crystal, and the semilocal search for the defect's structures."]}}